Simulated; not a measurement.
{"formula": "Pt2HfO6", "space_group": "P-31m", "property": "orbital make-up of the electronic states", "method": {"name": "r²SCAN, with Löwdin's projections of the states", "program": "our DFT code", "known_error": "In our tests on 61 crystals, our DFT code and VASP agreed within 0.05 eV on a centre and 1 point on a share nine times in ten, but another choice of orbitals often changes a share by 10 to 60% of itself, and typically moves a centre by 0.1 eV, or by 0.3 for an early metal's d and 0.7 for a metal's p."}, "notes": ["Our DFT code projects the states on free atoms' orbitals, made orthogonal by Löwdin's method, and our own script averages over energy, so counts and shares are approximate.", "A shell's centre is the mean energy of the middle 80% of its filled states, over all its element's atoms, and its marks are the means around their 10% and 90% points. Its count includes its share of the bonds, so a formally empty shell has one too.", "What a shell has below the lowest energy that is counted, as in the 2s bands of N, O and F, is left out, so its count can be short.", "Energies are from the valence-band top, and states are counted down to −12 eV. A shell may have gaps between its marks, so its centre is a mean and needn't be a level. Weight in a distant band can pull a mark far out, and the centre too.", "The shares of the highest filled and the lowest empty state are means over any states that are degenerate with them. Those within 0.3 eV can differ, since a flatter band nearby can outweigh that state.", "The rest of the states lies in shells that aren't named, such as most elements' outer s, or in no orbital, as between the atoms. Most metals' empty p shells aren't projected on, so their neighbours' counts and shares take in part of that weight.", "These states are calculated without spin–orbit coupling, which would split Hf 5d and Pt 5d.", "The remaining notes are on the crystal's structure and ground state.", "In our tests on compounds of Rh, Ir, Pd, Pt or Au with oxygen or a halogen, the gap in r²SCAN was typically 30 to 50% narrower than HSE06's, which may itself be too wide.", "With spin–orbit coupling a gap in r²SCAN is usually too narrow, so it needn't be nearer the real one than the gap without."], "structure": {"cell": {"a": 5.187, "c": 4.394}, "sites": [["Pt", "2c", "1/3", "2/3", 0], ["Hf", "1b", 0, 0, 0.5], ["O", "6k", 0.3394, 0, 0.2384]], "relaxed_in": "r²SCAN", "starting_structure": "a calculated one from the Alexandria database"}, "values": {"filled_shells": {"Pt 5d": {"electrons_per_atom": 7.6, "centre_eV": -3.77, "lower_mark_eV": -7.0, "upper_mark_eV": -0.5}, "Hf 5d": {"electrons_per_atom": 1.6, "centre_eV": -4.22, "lower_mark_eV": -7.0, "upper_mark_eV": -0.8}, "O 2p": {"electrons_per_atom": 4.9, "centre_eV": -3.84, "lower_mark_eV": -6.9, "upper_mark_eV": -0.7}}, "shares_within_0.3_eV_of_the_valence_band_top_percent": {"O 2p": 56, "Pt 5d": 40, "Hf 5d": 2, "the rest": 2}, "shares_within_0.3_eV_of_the_conduction_band_bottom_percent": {"Pt 5d": 45, "O 2p": 26, "Hf 5d": 17, "the rest": 12}, "shares_of_the_highest_filled_state_percent": {"O 2p": 55, "Pt 5d": 41, "Hf 5d": 2, "the rest": 2}, "shares_of_the_lowest_empty_state_percent": {"Pt 5d": 39, "Hf 5d": 29, "O 2p": 26, "the rest": 7}}, "ground_state": {"method": "r²SCAN", "program": "our DFT code", "energy_above_hull_meV_per_atom": 69, "magnetic_order": "none"}, "run_times": {"this_property": ["Our DFT code, r²SCAN single point with density of states (9 atoms, 6×6×6 k-mesh, 13×13×13 k-mesh for the density of states): 10 s on 16 vCPUs (AMD EPYC)."]}}